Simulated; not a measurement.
{"formula": "Zr3Co2Au3", "space_group": "P-62m", "property": "optical response and colour of a metal", "method": {"name": "r²SCAN", "program": "dft", "known_error": "In our tests on 21 metals, its reflectance near 633 nm missed the measured one by 4 percentage points in the median, but by 19 to 28 in copper, TiN and AuAl₂, and in an earlier test by 38 in VN."}, "notes": ["The spectrum is that of independent particles, without local fields or spin–orbit coupling. The free electrons' damping isn't calculated, but taken as 0.1 eV. The transitions between bands are smeared by 0.1 eV, and their lifetimes, which would smooth peaks and dips, are left out.", "A reflectance is a flat surface's at normal incidence, and the colour is that of its mirror reflection in daylight. They and ε are means over polarisations. The film is free-standing and has that mean ε, and the sunlight is AM1.5G. The sphere is far smaller than the wavelength, and a value for a range is a mean over photon energy. The dip is the lowest clear local minimum from 390 to 750 nm, and its place is only rough.", "r²SCAN puts the filled d bands of Au too high, so any transitions from them begin too low, in a true metal by some tenths of an eV. These are the figures of the magnetic order that is given, and can change much with that order. The plasma energy and colour can be far off if the moments are false.", "The lowest plasmon is taken as the first energy at which ε₁ rises through zero with an ε₂ under 2, or under 5 if that zero is sharp. The strongest peak of energy loss can lie far higher. Over 8 eV ε₁ often grazes zero, so the plasmon can be many eV wide, and another zero could have counted. Its energy hasn't been tested against measurement.", "The remaining notes are on the crystal's structure and ground state.", "r²SCAN puts the magnetic metals Cr, Fe and Co too low in energy beside many of their compounds, so one that has been made can seem unstable, most of all where that element is among its competing phases.", "r²SCAN can give a metal moments that are too large, or that the real one lacks, and can choose the wrong order."], "structure": {"cell": {"a": 7.027, "c": 3.236}, "sites": [["Zr", "3f", 0.4175, 0, 0], ["Co", "2d", "1/3", "2/3", 0.5], ["Au", "3g", 0.7656, 0, 0.5]], "relaxed_in": "r²SCAN", "starting_structure": "a guess, made by putting other elements into a known structure and scaling its cell"}, "values": {"unscreened_plasma_energy_of_free_electrons_eV": 2.97, "least_unscreened_plasma_energy_over_polarisations_eV": 2.68, "polarisation_of_plasmon_and_onset": "along c", "lowest_plasmon_eV": 13.34, "interband_onset_eV": null, "reflectance_percent": {"450 nm": 53, "550 nm": 50, "633 nm": 56, "650 nm": 58}, "permittivity_at_633_nm": {"ε1": -1.6, "ε2": 22}, "dip_in_reflectance": {"wavelength_nm": 550, "reflectance_percent": 50}, "interband_ε2": {"0.5 eV": 70, "0.75 eV": 42, "1 eV": 36, "1.25 eV": 34, "1.5 eV": 30, "2 eV": 21, "3 eV": 18, "5 eV": 7.9}, "plasmonic_quality_−ε1/ε2_at_633_nm": 0.07, "colour_CIELAB": {"L*": 77, "a*": 4, "b*": -1, "C*": 4}, "sunlight_absorbed_by_an_opaque_piece_percent": 43, "daylight_through_a_10_nm_film_percent": 23, "width_of_hyperbolic_range_eV": 0.0, "absorption_of_a_small_sphere_in_water_um2_per_um3": {"400 to 700 nm": 13, "700 to 1350 nm": 4.3}, "mean_interband_ε2_from_800_to_2500_nm": 39}, "ground_state": {"method": "r²SCAN", "program": "dft", "energy_above_hull_meV_per_atom": 22, "magnetic_order": "antiferromagnetic"}, "notes_on_the_results": {"notes": ["The free electrons' plasma energy is 2.97 eV (2.7 across c and 3.5 along c). The plasmon is given for light polarised along c, where the crystal conducts best. That polarisation's ε₁ first rises through zero at 0.63 eV, but with an ε₂ of 43 that is too damped to count as a plasmon. The lowest zero that is sharp, or has little loss, is the plasmon at 13.34 eV.", "Up to 8 eV, the mean ε₂ of the transitions between bands has a local peak of 8.2 at 6.8 eV. For light polarised along c, the ε₂ of the transitions between bands is already over 1 at 0.3 eV, the lowest energy that is looked at, so no onset is given. A clear window, in which it stays under 1 just above the plasmon, is looked for only where the plasmon lies under 5 eV.", "The absorption of a small sphere of it in water has no strong, clear peak between 0.5 and 5 eV, but rises to 62 μm² per μm³ by 5 eV. The sphere's plasmon needs ε₁ near −3.5 and a small ε₂.", "From 6.04 eV to 6.76 eV, ε₁ is negative for one polarisation and positive for another, and that is the widest of several such stretches. But to count as hyperbolic it has to be larger in size than ε₂ in both, and no such range is 0.05 eV wide. Within that stretch it comes nearest at 6.48 eV, where ε is 1.4 + 7.2i across c and −2.3 + 5.2i along c."]}, "run_times": {"this_property": ["r²SCAN single point with independent-particle optics (8 atoms, 735 k-points, 132 bands, k·p interpolation between the k-points, spin-polarised): 67 s on 16 vCPUs (AMD EPYC)."]}}